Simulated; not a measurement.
{"formula": "LaAu2Ge2", "space_group": "P4/nmm", "property": "Mössbauer parameters", "of": {"nucleus": "197Au"}, "method": {"name": "r²SCAN", "program": "dft", "known_error": "Those of linear gold(I) were 11 to 38% too small, and those of square-planar gold(III) up to 1.9 mm/s off, most of all where the measured one is near zero."}, "notes": ["Spin–orbit coupling is left out, which can move the gradients at and beside Au. In our tests it moved some heavy elements' by next to nothing, and Bi's in Bi₂Se₃ by over half.", "The line was fitted to shifts from −1.47 to +2.45 mm/s, so one outside that range may be further off."], "values": {"sites": {"Au1": {"isomer_shift_mm_per_s": null, "quadrupole_splitting_mm_per_s": -1.37, "Vzz_1e21_V_per_m2": -12.9, "asymmetry": 0.01, "Vzz_axis": "along c"}, "Au2": {"isomer_shift_mm_per_s": null, "quadrupole_splitting_mm_per_s": -0.43, "Vzz_1e21_V_per_m2": -4.03, "asymmetry": 0, "Vzz_axis": "along c (towards a neighbouring Ge)"}}}, "structure": {"origin_choice": 2, "cell": {"a": 4.506, "c": 10.374}, "sites": [["La", "2c", 0.25, 0.25, 0.2488], ["Au", "2a", 0.75, 0.25, 0], ["Au", "2c", 0.25, 0.25, 0.6257], ["Ge", "2b", 0.75, 0.25, 0.5], ["Ge", "2c", 0.25, 0.25, 0.8678]], "relaxed_in": "r²SCAN", "starting_structure": "a calculated one from the Open Quantum Materials Database"}, "ground_state": {"method": "r²SCAN", "program": "dft", "energy_above_hull_meV_per_atom": 0, "magnetic_order": "none"}, "notes_on_the_results": {"notes": ["The parameters are for atoms at rest. Velocities are for the γ ray of 77.3 keV. The splitting has the sign of eQVzz, for the ground level's tabulated quadrupole moment Q of +547 mb (Stone, IAEA, INDC(NDS)-0833, 2021). A site's number counts its element's sites in the structure's order.", "At Au1 the isomer shift comes out as +2.28 mm/s.", "At Au2 the isomer shift comes out as +3.59 mm/s.", "By Löwdin's projections in the DFT code, Au1's d orbitals hold 9.59 electrons, and dxy + dx²−y² − (dxz + dyz)/2 − dz² is +0.03, with z along the axis of Vzz; Au2's d orbitals hold 9.51 electrons, and dxy + dx²−y² − (dxz + dyz)/2 − dz² is +0.01, with z along the axis of Vzz. These counts move charge from anions to cations, so they compare only between sites with like neighbours, and to about 0.03 electron. A positive imbalance makes Vzz more positive, but uneven p orbitals, which aren't counted, often outweigh it.", "The isomer shift is against a source in Pt, from the density at the nucleus by a straight line that is fitted to the measured shifts of 12 sites. It misses those by nearly a fifth of their range, so the shift isn't given as a value.", "The remaining notes are on the crystal's structure and ground state.", "The crystal's relaxation began in space group P2_1/m with 10 atoms in the primitive cell, and ended within 0.03 Å of the higher symmetry of space group P4/nmm."]}, "run_times": {"this_property": ["r²SCAN single point with electric field gradients (10 atoms, 1,872 k-points): 62 s on 16 vCPUs (Intel Xeon).", "r²SCAN single point with electric field gradients on a coarser k-mesh as a check (10 atoms, 864 k-points): 3.4 min on 4 vCPUs (Intel Xeon).", "r²SCAN single point (10 atoms, 432 k-points): 16 s on 16 vCPUs (AMD EPYC).", "Together these used 34 vCPU-minutes."]}}